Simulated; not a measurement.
{"formula": "Cs4NaNp3O12", "space_group": "I4/mmm", "property": "orbital make-up of the electronic states", "method": {"name": "r²SCAN+U (U = 1 eV on Np), with Löwdin's projections of the states", "program": "dft", "known_error": "We haven't tested it with a U on an f shell, and without a U another choice of orbitals often changes a share by 10 to 60% of itself, and typically moves a centre by 0.1 eV, or by 0.3 for an early metal's d and 0.7 for a metal's p."}, "notes": ["The DFT code projects the states on free atoms' orbitals, made orthogonal by Löwdin's method, and our own script averages over energy, so counts and shares are approximate.", "A shell's centre is the mean energy of the middle 80% of its filled states, over all its element's atoms, and its marks are the means around their 10% and 90% points. Its count includes its share of the bonds, so a formally empty shell has one too.", "What a shell has below the lowest energy that is counted, as in the 2s bands of N, O and F, is left out, so its count can be short.", "Energies are from the valence-band top, and states are counted down to −12 eV, or −17 for Cs 5p. A shell may have gaps between its marks, so its centre is a mean and needn't be a level. Weight in a distant band can pull a mark far out, and the centre too.", "The U lowers the filled states of the shell that it acts on and raises the empty ones, so these figures depend on its size.", "In reality the 5f states of Np are much changed by spin–orbit coupling and by correlation, which are left out, so their figures are only a rough guide.", "The shares of the highest filled and the lowest empty state are means over any states that are degenerate with them. Those within 0.3 eV can differ, since a flatter band nearby can outweigh that state.", "The rest of the states lies in shells that aren't named, such as most elements' outer s, or in no orbital, as between the atoms. Most metals' empty p shells aren't projected on, so their neighbours' counts and shares take in part of that weight.", "The empty d shell of Cs isn't projected on, so the other atoms' shares take in part of that weight.", "The d shell of Np is wide enough to take in part of the neighbours' states, so its weight in the filled states can be too high.", "These states are calculated without spin–orbit coupling, which would split Cs 5p.", "The remaining notes are on the crystal's structure and ground state.", "The ground state's moments on neptunium are the spins alone, without the orbital moments that spin–orbit coupling brings. The real moments on neptunium, and their order, may be quite different, or they may vanish.", "With spin–orbit coupling a gap in r²SCAN+U is usually too narrow, so it needn't be nearer the real one than the gap without.", "r²SCAN+U can choose the wrong magnetic order, or give one to a crystal that really has none.", "With a U, an order of the f orbitals can distort a crystal far more than it really does."], "caution": "The crystal's structure or ground state is in some doubt; see the notes after the results.", "structure": {"cell": {"a": 8.862, "c": 8.817}, "sites": [["Cs", "8f", 0.25, 0.25, 0.25], ["Na", "2a", 0, 0, 0], ["Np", "2b", 0, 0, 0.5], ["Np", "4c", 0, 0.5, 0], ["O", "4d", 0, 0.5, 0.25], ["O", "4e", 0, 0, 0.2889], ["O", "8i", 0.291, 0, 0], ["O", "8j", 0.2592, 0.5, 0]], "relaxed_in": "r²SCAN+U (U = 1 eV on Np)", "starting_structure": "a calculated one from the Alexandria database"}, "values": {"filled_shells": {"Cs 5p": {"electrons_per_atom": 5.9, "centre_eV": -6.18, "lower_mark_eV": -6.6, "upper_mark_eV": -4.1}, "Np 6d": {"electrons_per_atom": 1.7, "centre_eV": -3.2, "lower_mark_eV": -6.1, "upper_mark_eV": -1.5}, "Np 5f": {"electrons_per_atom": 3.6, "centre_eV": -1.63, "lower_mark_eV": -2.8, "upper_mark_eV": -0.3}, "O 2p": {"electrons_per_atom": 4.6, "centre_eV": -2.0, "lower_mark_eV": -3.7, "upper_mark_eV": -0.4}}, "shares_within_0.3_eV_of_the_valence_band_top_percent": {"O 2p": 65, "Np 5f": 29, "the rest": 6}, "shares_within_0.3_eV_of_the_conduction_band_bottom_percent": {"Np 5f": 99, "the rest": 1}, "shares_of_the_highest_filled_state_percent": {"O 2p": 83, "Np 5f": 5, "the rest": 11}, "shares_of_the_lowest_empty_state_percent": {"Np 5f": 100}}, "ground_state": {"method": "r²SCAN+U", "program": "dft", "energy_above_hull_meV_per_atom": 15, "magnetic_order": "antiferromagnetic"}, "notes_on_the_results": {"notes": ["The highest energy at which Cs 5p holds most of the states is −5.81 eV, and the next band begins 1.80 eV above that.", "The remaining notes are on the crystal's structure and ground state.", "The crystal's relaxation began in space group Im-3m with 20 atoms in the primitive cell, and didn't keep that symmetry.", "The electrons with a U may settle in several states, and this is the lowest that a search found in this cell."]}, "run_times": {"this_property": ["r²SCAN+U single point with density of states (20 atoms, 4×4×4 k-mesh, 9×9×9 k-mesh for the density of states, spin-polarised): 1.8 min on 16 vCPUs (Intel Xeon)."]}}